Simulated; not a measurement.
{"formula": "NaSr3SbO6", "space_group": "R-3c", "property": "band gap", "method": {"name": "HSE06, without phonons or spin–orbit coupling, but for the values that name the coupling", "program": "dft"}, "notes": ["The change that spin–orbit coupling makes to the gap is from HSE06 made self-consistent with it.", "Coordinates of k are in the reciprocal axes of the conventional cell."], "structure": {"cell": {"a": 9.777, "c": 11.587}, "sites": [["Na", "6a", 0, 0, 0.25], ["Sr", "18e", 0.3511, 0, 0.25], ["Sb", "6b", 0, 0, 0], ["O", "36f", 0.0249, 0.179, 0.4002]], "relaxed_in": "r²SCAN", "starting_structure": "a calculated one from the Materials Project"}, "values": {"band_gap_eV": 4.82, "gap_type": "indirect", "valence_top_at": "zone-boundary point k = (0.5, 0.5, 0)", "conduction_bottom_at": "Γ", "least_direct_gap_eV": 5.04, "least_direct_gap_at": "Γ", "band_gap_with_spin_orbit_eV": 4.82, "least_direct_gap_with_spin_orbit_eV": 5.04}, "ground_state": {"method": "r²SCAN", "program": "dft", "energy_above_hull_meV_per_atom": 0, "band_gap_eV": 3.81, "band_gap_with_spin_orbit_eV": 3.81, "magnetic_order": "none"}, "notes_on_the_results": {"on_the_method": {"known_error": "In our tests on crystals other than halides to which it gave 4 to 6 eV, HSE06 missed 14 measured band gaps by 0.4 eV on average, nearly always too narrow, and 28 edges of absorption by as much, either way."}}, "run_times": {"this_property": ["HSE06 single point with band energies, 2 runs (22 atoms, 3×3×3 k-mesh): 27 s (bands at 1 k-point) and 30 s (bands at 3 k-points) on 16 vCPUs (AMD EPYC).", "HSE06+SOC single point with band energies (22 atoms, 3×3×3 k-mesh, bands at 1 k-point): 2.7 min on 32 vCPUs (AMD EPYC).", "Together these used 1.7 vCPU-hours."]}}